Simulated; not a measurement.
{"formula": "HfFeRhAl", "space_group": "F-43m", "property": "electronic permittivity and Born charges", "method": {"name": "HSE06 perturbation theory, with the ions held, on the structure from r²SCAN, in its magnetic order and averaged over that order's domains", "program": "dft", "known_error": "In our tests of HSE06 on 15 magnetic insulators, beside four in which it gave no value or didn't finish, the electronic permittivity was typically 6% from the measured one, and no crystal's mean error was much over 10%, except in two compounds of Eu, whose values were 20 and 51% too high."}, "notes": ["The indices and the reflectance, at normal incidence, hold well below the gap and above the vibrations, and the polarisability is by Clausius and Mossotti's relation.", "The structure's stability wasn't tested in HSE06.", "The values leave out spin–orbit coupling.", "The remaining notes are on the crystal's structure and ground state.", "r²SCAN puts the magnetic metals Cr, Fe and Co too low in energy beside many of their compounds, so one that has been made can seem unstable, most of all where that element is among its competing phases.", "r²SCAN can choose the wrong magnetic order, or give one to a crystal that really has none."], "caution": "Some of these results are doubtful; see the notes after them.", "values": {"electronic_permittivity": 28.1, "refractive_index": 5.3, "principal_refractive_indices": [5.297, 5.297, 5.297], "birefringence": 0.0, "reflectance_below_the_gap": 0.466, "electronic_polarisability_Å3_per_formula_unit": 12.4, "electronic_permittivity_tensor": [[28.1, 0, 0], [0, 28.1, 0], [0, 0, 28.1]], "born_charges_e": [{"site": "Hf", "mean": 4.98}, {"site": "Fe", "mean": -3.22}, {"site": "Rh", "mean": -4.48}, {"site": "Al", "mean": 2.71}]}, "structure": {"cell": {"a": 6.133}, "sites": [["Hf", "4a", 0, 0, 0], ["Fe", "4c", 0.25, 0.25, 0.25], ["Rh", "4d", 0.75, 0.75, 0.75], ["Al", "4b", 0.5, 0.5, 0.5]], "relaxed_in": "r²SCAN", "starting_structure": "a calculated one from the Open Quantum Materials Database"}, "ground_state": {"method": "r²SCAN", "program": "dft", "energy_above_hull_meV_per_atom": 60, "magnetic_order": "antiferromagnetic"}, "notes_on_the_results": {"notes": ["Those differ slightly, which adds to the error of any difference between the runs, and can by itself fail a check.", "The field's first k-mesh was too coarse, so HSE06's response is from a finer one.", "Where the gap without exact exchange is narrow or closed, as it is here, HSE06's electronic permittivity can be far off.", "The remaining notes are on the crystal's structure and ground state.", "Calculated moments can open a gap as narrow as this crystal's in one that is really a metal, as r²SCAN's do in TaSe₂, though a real gap may also be wider."]}, "run_times": {"this_property": ["HSE06 single point (8 atoms, 64 k-points, spin-polarised): 31 s on 16 vCPUs (Intel Xeon).", "HSE06 DFPT permittivity and Born charges with their ground state (8 atoms, 64 k-points, spin-polarised): 9.6 min on 16 vCPUs (AMD EPYC).", "PBEsol+U single point, 9 runs (8 atoms, spin-polarised): from 5 s (49 k-points, light settings) to 33 s (108 k-points) on 4 vCPUs (Intel Xeon), summing to 2.0 min.", "PBEsol+U search for the lowest filling of the orbitals, 2 runs (8 atoms, 25 k-points, spin-polarised, light settings): 7 to 10 s each on 4 vCPUs (Intel Xeon).", "PBEsol+U single point, 4 runs (8 atoms, spin-polarised): from 20 s (49 k-points, light settings) to 76 s (108 k-points) on 4 vCPUs (Intel Xeon), summing to 2.4 min.", "PBEsol+U single point with band energies, 2 runs (8 atoms, 392 k-points, spin-polarised): 15 s (bands at 11 k-points) and 33 s (bands at 99 k-points) on 4 vCPUs (Intel Xeon).", "HSE06 DFPT permittivity and Born charges with their ground state (8 atoms, 256 k-points, further k-points of its own for the field's response, spin-polarised): 15 min on 32 vCPUs (Intel Xeon).", "Together these used 11 vCPU-hours."]}}